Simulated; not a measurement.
{"formula": "CuMgNiF6", "space_group": "P4_2nm", "property": "phonon spectrum", "method": {"name": "harmonic phonons by finite displacements in r²SCAN+U", "program": "Our DFT code for the forces and phonopy 4.13 for the interpolation, with our own scripts for the force constants and sums", "known_error": "In our tests of r²SCAN, 11 of 136 crystals with a measured structure had an imaginary mode, and in 7 crystals whose lowest mode was at 20i to 73i cm⁻¹, VASP's lay within 9 cm⁻¹ of it."}, "notes": ["The force constants are from frozen waves at 6 distinct wavevectors, on a superlattice that is at least 9 Å across.", "The LO–TO splitting is from Born charges and ε∞ found by perturbation theory in our DFT code with PBEsol+U, on the crystal as relaxed in PBEsol+U, with a U of 7 eV on Cu and 6.2 eV on Ni, so the longitudinal modes and the highest frequency are less sure than the rest.", "The optical frequencies at Γ are without the shift of the longitudinal modes.", "The zone's boundary is listed only where a wave doubles the cell.", "The dispersion's lines are in the reciprocal axes of the conventional cell, and run from Γ up to the wave that doubles the primitive cell. A point with * is interpolated, which is least sure for the lowest branches, and can make a real mode imaginary. At ζ = 0 the longitudinal modes have their shift for that direction. On a superlattice under 10 Å across, a low mode with * can be off by half or more, as one was in our test of HfVGe.", "A negative frequency is an imaginary one.", "The remaining notes are on the crystal's structure and ground state.", "r²SCAN+U can choose the wrong magnetic order, or give one to a crystal that really has none."], "caution": "Some of these results are doubtful; see the notes after them.", "structure": {"cell": {"a": 4.591, "c": 9.425}, "sites": [["Cu", "2a", 0, 0, 0], ["Mg", "2a", 0, 0, 0.3321], ["Ni", "2a", 0, 0, 0.6677], ["F", "4c", 0.2028, 0.2028, 0.4978], ["F", "4c", 0.198, 0.198, 0.1717], ["F", "4c", 0.2005, 0.2005, 0.8294]], "relaxed_in": "r²SCAN+U (U = 2.4 eV on Ni)", "starting_structure": "a calculated one from the Alexandria database"}, "values": {"has_imaginary_modes": true, "most_imaginary_frequency_cm-1": -18, "most_imaginary_at": "Z", "highest_frequency_cm-1": 582, "optical_frequencies_at_gamma_cm-1": [67, 67, 70, 110, 110, 137, 167, 169, 169, 169, 193, 193, 202, 202, 202, 212, 212, 231, 231, 233, 250, 254, 255, 273, 291, 291, 308, 315, 315, 322, 322, 350, 350, 352, 365, 382, 397, 402, 412, 412, 415, 424, 444, 444, 474, 480, 480, 495, 515, 522, 544], "highest_longitudinal_frequency_at_gamma_cm-1": 582, "frequencies_at_zone_boundary_cm-1": {"Z": [-18, -18, 59, 59, 98, 98, 115, 115, 138, 138, 152, 152, 191, 191, 202, 202, 204, 204, 212, 212, 221, 221, 227, 227, 266, 266, 292, 292, 299, 299, 307, 307, 325, 325, 353, 353, 380, 380, 389, 389, 411, 411, 417, 417, 444, 444, 480, 480, 483, 483, 515, 515, 542, 542], "M": [45, 45, 90, 90, 101, 101, 127, 127, 131, 131, 170, 170, 174, 174, 180, 180, 188, 188, 194, 194, 228, 228, 229, 229, 260, 260, 273, 273, 326, 326, 333, 333, 344, 344, 348, 348, 355, 355, 383, 383, 399, 399, 412, 412, 444, 444, 481, 481, 490, 490, 497, 497, 521, 521], "A": [46, 46, 87, 87, 108, 108, 124, 124, 157, 161, 168, 168, 174, 174, 180, 180, 184, 188, 188, 191, 197, 197, 235, 235, 264, 264, 288, 296, 298, 298, 338, 346, 351, 351, 352, 359, 361, 361, 373, 373, 398, 400, 411, 411, 444, 444, 481, 481, 485, 495, 497, 497, 518, 524], "X": [86, 86, 119, 119, 126, 126, 141, 141, 147, 147, 152, 152, 178, 178, 194, 194, 200, 200, 215, 215, 228, 228, 233, 233, 259, 259, 270, 270, 286, 286, 315, 315, 325, 325, 344, 344, 357, 357, 369, 369, 389, 389, 422, 422, 444, 444, 456, 456, 501, 501, 528, 528, 570, 570], "R": [104, 104, 117, 117, 118, 118, 134, 134, 143, 143, 180, 180, 182, 182, 190, 190, 203, 203, 215, 215, 218, 218, 228, 228, 258, 258, 263, 263, 291, 291, 309, 309, 332, 332, 338, 338, 360, 360, 372, 372, 397, 397, 422, 422, 436, 436, 454, 454, 498, 498, 537, 537, 565, 565]}, "dispersion_cm-1": {"(ζ, 0, 0)": {"ζ = 0": [0, 0, 0, 67, 68, 70, 110, 111, 137, 167, 169, 169, 169, 193, 193, 202, 202, 205, 212, 220, 231, 233, 250, 254, 255, 257, 273, 291, 294, 308, 315, 315, 322, 322, 350, 351, 352, 365, 382, 397, 402, 412, 415, 420, 424, 444, 459, 474, 480, 495, 515, 522, 544, 582], "ζ = 1/4*": [38, 82, 89, 95, 105, 107, 107, 124, 127, 152, 161, 169, 176, 185, 193, 199, 207, 208, 209, 224, 226, 229, 238, 246, 254, 262, 269, 290, 295, 300, 308, 320, 322, 330, 346, 349, 354, 358, 364, 378, 383, 398, 416, 429, 435, 446, 462, 474, 499, 500, 509, 528, 549, 580], "ζ = 1/2": [86, 86, 119, 119, 126, 126, 141, 141, 147, 147, 152, 152, 178, 178, 194, 194, 200, 200, 215, 215, 228, 228, 233, 233, 259, 259, 270, 270, 286, 286, 315, 315, 325, 325, 344, 344, 357, 357, 369, 369, 389, 389, 422, 422, 444, 444, 456, 456, 501, 501, 528, 528, 570, 570]}, "(ζ, ζ, 0)": {"ζ = 0": [0, 0, 0, 67, 68, 70, 110, 111, 137, 167, 169, 169, 169, 193, 193, 202, 202, 205, 212, 220, 231, 233, 250, 254, 255, 257, 273, 291, 294, 308, 315, 315, 322, 322, 350, 351, 352, 365, 382, 397, 402, 412, 415, 420, 424, 444, 459, 474, 480, 495, 515, 522, 544, 582], "ζ = 1/4*": [62, 66, 69, 102, 114, 119, 125, 132, 137, 148, 162, 170, 180, 180, 191, 194, 195, 198, 213, 214, 215, 226, 231, 240, 253, 262, 267, 278, 294, 314, 315, 324, 325, 338, 344, 349, 350, 366, 367, 377, 382, 407, 414, 425, 445, 446, 465, 476, 481, 494, 517, 524, 536, 572], "ζ = 1/2": [45, 45, 90, 90, 101, 101, 127, 127, 131, 131, 170, 170, 174, 174, 180, 180, 188, 188, 194, 194, 228, 228, 229, 229, 260, 260, 273, 273, 326, 326, 333, 333, 344, 344, 348, 348, 355, 355, 383, 383, 399, 399, 412, 412, 444, 444, 481, 481, 490, 490, 497, 497, 521, 521]}, "(0, 0, ζ)": {"ζ = 0": [0, 0, 0, 67, 67, 70, 110, 110, 137, 167, 169, 169, 169, 193, 193, 202, 202, 202, 212, 212, 231, 231, 233, 250, 254, 255, 273, 291, 291, 315, 315, 317, 322, 322, 350, 350, 357, 382, 388, 402, 412, 412, 414, 424, 444, 444, 474, 480, 480, 495, 509, 515, 541, 544], "ζ = 1/4*": [-13, -13, 59, 62, 62, 78, 122, 122, 122, 160, 163, 163, 183, 192, 193, 193, 199, 199, 220, 220, 223, 227, 227, 240, 257, 271, 274, 293, 293, 307, 307, 315, 325, 325, 351, 351, 365, 382, 388, 398, 412, 412, 415, 421, 444, 444, 476, 480, 480, 490, 512, 516, 541, 543], "ζ = 1/2": [-18, -18, 59, 59, 98, 98, 115, 115, 138, 138, 152, 152, 191, 191, 202, 202, 204, 204, 212, 212, 221, 221, 227, 227, 266, 266, 292, 292, 299, 299, 307, 307, 325, 325, 353, 353, 380, 380, 389, 389, 411, 411, 417, 417, 444, 444, 480, 480, 483, 483, 515, 515, 542, 542]}}, "density_of_states": {"bin_width_cm-1": 40, "percent_of_modes": [0, 3, 7, 9, 13, 11, 6, 8, 10, 9, 6, 6, 5, 4, 1], "percent_imaginary": "<0.1"}, "mean_frequency_cm-1": null, "zero_point_energy_meV_per_atom": null, "vibrational_entropy_J_per_K_mol_atoms": null, "isochoric_heat_capacity_J_per_K_mol_atoms": null}, "ground_state": {"method": "r²SCAN+U", "program": "our DFT code", "energy_above_hull_meV_per_atom": 24, "magnetic_order": "antiferromagnetic", "kind_of_order_is_decided_in_this_method": false}, "notes_on_the_results": {"notes": ["There are imaginary modes at 1 of the 6 wavevectors that were calculated. The lowest calculated mode is 18i cm⁻¹ at Z. It has 54% of its kinetic energy on F, 22% on Ni and 14% on Cu, and moves the atoms mostly perpendicular to c. F moves furthest. So the crystal would probably distort at 0 K, unless zero-point motion prevents it. Heat can make such a structure stable, which harmonic phonons can't show.", "The sums over the modes don't count as values, since they need every mode to be real. With every imaginary mode taken as a real one of the same size, the sums over the zone give a mean frequency of 289 cm⁻¹, a zero-point energy of 53.7 meV per atom, and at 298 K an entropy of 22.2 and a heat capacity of 20.8 J/(K·mol of atoms).", "The forces are those of its calculated antiferromagnetic order at 0 K.", "The remaining notes are on the crystal's structure and ground state.", "The magnetic order is undecided, since the lowest states are too close to rank with confidence.", "The crystal has moments on Cu, which has no U, and in our tests on such compounds the gap in r²SCAN+U was typically a third of HSE06's."]}, "run_times": {"this_property": ["Our DFT code, r²SCAN+U single point, 74 runs (spin-polarised): from 54 s (18 atoms, 512 k-points) to 5.8 min (36 atoms, 256 k-points) on 16 vCPUs (AMD EPYC), summing to 4.7 h.", "Our DFT code, PBEsol+U single point, 5 runs (18 atoms, spin-polarised): from 14 s (32 k-points, light settings) to 51 s (192 k-points) on 4 vCPUs (AMD EPYC), summing to 2.2 min.", "Our DFT code, PBEsol+U search for the lowest filling of the orbitals, 2 runs (18 atoms, 16 k-points, spin-polarised, light settings): 10 to 34 s each on 4 vCPUs (AMD EPYC).", "Our DFT code, PBEsol+U relaxation (18 atoms, 75 k-points, spin-polarised, 5 steps): 22 s on 16 vCPUs (AMD EPYC).", "Our DFT code, PBEsol+U single point with band energies, 2 runs (18 atoms, 192 k-points, spin-polarised): 20 s (bands at 43 k-points) and 28 s (bands at 86 k-points) on 16 vCPUs (AMD EPYC).", "Our DFT code, PBEsol+U single point with band energies, 2 runs (18 atoms, 192 k-points, bands at 10 k-points, spin-polarised): 46 to 49 s each on 4 vCPUs (AMD EPYC).", "Our DFT code, PBEsol+U DFPT permittivity and Born charges with their ground state (18 atoms, 64 k-points, further k-points of its own for the field's response, spin-polarised): 40 s on 16 vCPUs (AMD EPYC).", "phonopy, phonon spectrum and thermal properties from given force constants (18 atoms): 3 s on 4 vCPUs (AMD EPYC).", "phonopy, phonon density of states from given force constants (18 atoms): 2 s on 4 vCPUs (AMD EPYC).", "phonopy, phonon dispersion from given force constants (18 atoms): 2 s on 4 vCPUs (AMD EPYC).", "Together these used 77 vCPU-hours."]}}